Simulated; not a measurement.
{"title": "Selective deposition: binding and first reactions of Hf(OtBu)₄ [tetrakis(tert-butoxo)hafnium] on Cu₂O(100) with 5.6 bridging OH per nm² (a model of copper's native oxide)", "notation": "A star marks what is bound to the surface. OtBu is tert-butoxo.", "series": [{"series": "Selective deposition: Hf(OtBu)₄ [tetrakis(tert-butoxo)hafnium] on each surface", "what_changes": "the surface"}, {"series": "Selective deposition: each precursor on Cu₂O(100) with 5.6 bridging OH per nm² (a model of copper's native oxide)", "what_changes": "the precursor"}], "method": {"slab": "The slab was cut from the bulk crystal, with 4 planes of Cu, and an H on each outer O of both sides, so that every Cu is Cu(I) with two bonds. The whole slab was relaxed, and its lower half then held. Three anneals of 1.5 ps from 550 K in r²SCAN+rVV10 found no lower form. For this record DFT relaxed all but the 56 held atoms of the slab's 120 (Cu₆₄H₁₆O₄₀), in a periodic cell of 11.96 by 11.96 Å at 90° (1.43 nm²) that is 32.5 Å high.", "dft": "Plane-wave PAW DFT, with a cutoff of 540 eV (around which the plane waves fade out), the Γ point alone, Gaussian smearing of 0.01 eV and a dipole correction. Each gas is one molecule in a box, at the same cutoff. Structures were converged on r²SCAN+rVV10's own forces, to 0.03 eV/Å unless a doubt says otherwise, by our optimiser, in which a learned potential only chooses the next point. Each energy is then a single point with a search for lower electronic states, magnetic ones included. The values in HSE06-D3(BJ), optB88-vdW and rev-vdW-DF2 are such single points on r²SCAN+rVV10's structures, and not those methods' own minima or saddles. ωB97M-V was run only where r²SCAN+rVV10 gives the slab a gap of over 1.2 eV in all the states concerned.", "search_for_poses": "Poses of the whole molecule were proposed by the learned potential PET-MAD-S 1.6.0 and another learned potential, from 240 starts and by brief heating. DFT relaxed 6 of the lowest. The bound state is the lowest that stayed whole, of those and of the reactions' own starts, and a lower one may exist.", "search_for_reactions": "The sorts of reaction were chosen by rule, from the molecule's groups and the face's sites. Each was searched with the potential PET-MAD (PET-MAD-S 1.6, learned from r²SCAN without spin), with D3(BJ) added, from many docked starts at a few sites of each kind and from the lowest poses, by climbing from half-made bonds and by driving them. A second search with a learned potential proposed further paths. DFT followed the likeliest paths of the likeliest sorts, going by their tops and by how firmly their products are held. A product is its own path's, and a lower one may lie at another site. A saddle has a negative curvature in DFT, and was followed down on both sides. No barrier was searched for between the gas, the bound state and a path's own start. A lower path, or another reaction altogether, may exist.", "warnings": "The optimiser's points go through the program's interface for dynamics, which can warn of a trajectory's energy whenever the search jumps to an unrelated structure. A real change of electronic state at a given structure shows against its single point, and is then listed as a doubt.", "states": "All of these are r²SCAN+rVV10's, unless a key names another method. An atom's number is its place in the cell, and a bonded neighbour is any atom within about 1.3 times the sum of the covalent radii, which at a saddle can be a mere contact. Energies count from the surface before the step, with any arriving gas far away. An imaginary wavenumber is from DFT's curvature along a direction that the optimiser's model gave, so its size is a lower limit. A slab's gap and edges are those of the whole thin slab at its k-points, surface states and underside included, so they aren't the material's own. Where a molecule has no bound empty level, its LUMO is a state of its box. The dipole is the whole cell's, and is positive where its positive end is on top. Lists of vibrations hold the other atoms still, and so can give a smaller imaginary one. Positions are those of the molecule and the atoms that hold it, with the vacuum along +z."}, "known_errors": ["This method's transition states missed our check against measurements: r²SCAN+rVV10 put 18 of 19, mostly of small molecules on silicon and metals, lower against the gas than experiments do, and was off by 0.38 eV on average (76% of their mean size, or 3.7 decades in a rate at 250 °C), and rev-vdW-DF2 by 0.30 eV (59%). A second check judged r²SCAN+rVV10's mean errors by pass marks that we fixed beforehand. Its measurements are mostly of small molecules, and its desorptions mostly of weakly bound ones, near 200 K. The 55 free-energy barriers to desorption from metals were 22% off, mostly too high, which passes, but is no better than guessing one value for all (rev-vdW-DF2 was 30% off, mostly too low, and misses). Without Au and Ag r²SCAN+rVV10's error is 32%, which would miss. The 31 on bare oxides and graphite were 18% off, which passes (rev-vdW-DF2 was 29% off, and misses). The 20 prefactors of desorption were 1.5 decades off, mostly too high, which only just passes, but is no better than guessing one value for all. The 16 free-energy barriers to a first reaction on metals were 26% off, mostly too low, which misses (rev-vdW-DF2 was 26% off, mostly too low, and misses). The 14 free-energy barriers to a layer's decomposition on metals were 51% off, mostly too high, which misses, and is no better than guessing one value for all (rev-vdW-DF2 was 50% off, and misses). The worst was four times too high, in a perfect layer that left its fragments no free site, and 3 more layers gave no value. The 10 chances that a precursor reacts at a collision were 4.2 decades off, too high in 8, which misses, and is no better than guessing one value for all (rev-vdW-DF2 was 4.0 decades off, too high in 8, and misses). About half of those references are our estimates from the dose that saturates a face, whereas the calculation is for its best site. The 12 chances that H₂ or CH₄ reacts at a collision with a metal were 1.6 decades off, too high in 12, which passes (rev-vdW-DF2 was 1.0 decades off, too high in 10, and passes). The 43 full layers' densities were 27% off, which misses. On metals the outcome was right for 42 of 43 molecules that react on heating, and 18 of 27 that leave whole, which misses. Another 5 of its slowest cases hadn't ended. No rate was checked for a precursor of Mo, Ru or Hf, on a native oxide, or for any precursor on a layer.", "In r²SCAN+rVV10, 39 bound states moved by 0.02 eV on average (1% of the binding), and by 0.2 eV at most. The tops of 34 fastest reactions moved by 0.11 eV (11% of the barrier): four were lower by 0.1 to 0.5 eV, and three were higher, the worst by 0.8 and 1.2 eV. Once a slower reaction's top fell by 0.5 eV, which made it the fastest. Both searches share their potentials and their rules for sites, so they can miss the same path.", "Outside the rates, energies are electronic ones, extrapolated to no smearing, with no zero-point, thermal or entropy terms and no spin–orbit coupling. They hold for this slab and coverage, and the slab's size wasn't varied for this case.", "The face is one ideal slab, without steps, defects or impurities other than any that its description names, and it carries one such molecule in each cell.", "These are calculated steps on ideal slabs, and no forecast of whether or where a film grows, even where the methods agree. A rule that we built on such steps called 22 of 50 published cases of selective deposition rightly (44%), where always saying “no selectivity” gets 25."], "doubts": ["A real native oxide is disordered, can have Cu(II) at its top, and has the metal beneath it. This slab has none of those, and no Cu that lacks a bond.", "Some of these results are doubtful; see the notes after them."], "binding": {"value": {"quantity": "adsorption energy, which is negative where it binds. With its sign turned it's the barrier to desorption, if none lies in the way of adsorption", "eV": {"r²SCAN+rVV10": -1.46, "HSE06-D3(BJ)": -1.48, "optB88-vdW": -1.46, "rev-vdW-DF2": -0.86}, "agreement": "The slab's 4 methods with dispersion agree on the sign, and span 0.62 eV, or 42% of r²SCAN+rVV10's value."}, "relaxed_poses_above_the_lowest_in_r²SCAN+rVV10_eV": "0.00, 0.04, 0.08, 0.09, 0.10, 0.19. These are the relaxations' own energies, before any search for a lower magnetic state.", "held_by": "1 bond between its Hf and the face's O, 1 bond between its O and the face's Cu and 1 hydrogen bond between its O and the face's H", "shortest_distances_Å": {"its Hf to the face's O": 2.12, "its O to the face's Cu": 1.88, "its O to the face's H": 1.82}, "its_most_stretched_bond": "Hf–O, by 14%", "states": {"the surface alone": {"bonded_neighbours_Å": {"Cu85": "O78 1.84, O101 1.85", "O101": "H117 0.97, Cu93 1.85, Cu85 1.85"}, "bader_charges_e": {"Cu85": 0.59, "O101": -1.16}, "gap_eV": {"r²SCAN+rVV10": 1.15, "HSE06-D3(BJ)": 2.39}, "band_edges_from_the_vacuum_eV": {"r²SCAN+rVV10": {"highest_filled": -4.16, "lowest_empty": -3.0}, "HSE06-D3(BJ)": {"highest_filled": -4.9, "lowest_empty": -2.51}}, "dipole_e_Å": 0.01}, "the free molecule": {"bonded_neighbours_Å": {"Hf121": "O126 1.92, O168 1.92, O140 1.92, O154 1.92", "O168": "C165 1.41, Hf121 1.92"}, "bader_charges_e": {"Hf121": 2.64, "O168": -1.27}, "homo_lumo_gap_eV": {"r²SCAN+rVV10": 5.77, "HSE06-D3(BJ)": 6.29}}, "the bound molecule": {"bonded_neighbours_Å": {"Cu85": "O78 1.86, O168 1.88, Cu95 2.52", "O101": "H117 0.97, Cu93 1.84, Hf121 2.12", "Hf121": "O154 1.92, O140 1.95, O126 2.02, O101 2.12, O168 2.18", "O168": "C165 1.46, Cu85 1.88, Hf121 2.18"}, "bader_charges_e": {"Cu85": 0.63, "O101": -1.25, "Hf121": 2.69, "O168": -1.2, "sum over the atoms from the gas": 0.02}, "gap_eV": {"r²SCAN+rVV10": 1.15, "HSE06-D3(BJ)": 2.4}, "dipole_e_Å": 0.19}}, "vibrations": {"method": "r²SCAN+rVV10, harmonic, with imaginary wavenumbers written as negative", "moving_atoms": "C16H38HfO5", "zero_point_energy_less_the_reactants_eV": 0.08, "wavenumbers_per_cm": [3629, 3240, 3142, 3140, 3129, 3120, 3119, 3117, 3116, 3113, 3109, 3105, 3102, 3101, 3097, 3096, 3094, 3093, 3092, 3092, 3090, 3083, 3081, 3080, 3077, 3073, 3035, 3027, 3022, 3021, 3018, 3014, 3011, 3010, 3006, 3003, 3002, 3001, 1517, 1511, 1507, 1504, 1498, 1493, 1492, 1487, 1486, 1485, 1482, 1479, 1478, 1476, 1476, 1473, 1472, 1467, 1464, 1459, 1459, 1456, 1455, 1454, 1407, 1402, 1401, 1399, 1379, 1377, 1376, 1374, 1370, 1369, 1368, 1366, 1258, 1253, 1251, 1250, 1247, 1244, 1242, 1241, 1214, 1190, 1186, 1181, 1068, 1045, 1042, 1040, 1038, 1037, 1034, 1034, 1032, 1030, 988, 948, 947, 943, 940, 920, 917, 914, 910, 907, 906, 905, 904, 902, 883, 866, 800, 792, 786, 772, 758, 613, 564, 540, 538, 528, 488, 479, 474, 469, 465, 461, 458, 449, 412, 411, 380, 376, 369, 363, 361, 356, 351, 340, 330, 317, 315, 312, 302, 295, 291, 286, 282, 271, 271, 256, 254, 241, 233, 230, 215, 189, 181, 166, 149, 139, 134, 128, 120, 116, 114, 103, 98, 97, 86, 72, 64, 63, 57, 49, 47, 38, 28, 22]}, "positions_Å": "O78 8.93 8.71 13.04; Cu85 8.49 8.22 14.78; Cu93 9.14 4.46 13.92; Cu95 9.05 10.44 13.72; O101 9.25 5.76 15.22; H117 9.96 6.40 15.02; Hf121 8.42 5.75 17.17; C122 8.07 3.06 19.11; C123 8.15 2.65 17.64; C124 7.02 1.67 17.33; C125 9.50 2.02 17.34; O126 8.03 3.81 16.78; H127 8.23 2.19 19.74; H128 8.83 3.80 19.35; H129 7.09 3.48 19.34; H130 6.06 2.18 17.33; H131 6.99 0.90 18.10; H132 7.17 1.18 16.37; H133 9.60 1.04 17.84; H134 10.31 2.66 17.68; H135 9.61 1.89 16.26; C136 5.18 6.04 19.97; C137 5.39 5.99 18.45; C138 4.79 7.23 17.80; C139 4.74 4.74 17.87; O140 6.78 5.97 18.20; H141 5.65 6.93 20.39; H142 4.12 6.05 20.21; H143 5.63 5.16 20.43; H144 3.70 7.27 17.93; H145 5.21 8.14 18.24; H146 5.01 7.25 16.73; H147 4.98 4.63 16.80; H148 5.09 3.85 18.37; H149 3.65 4.79 17.97; C150 11.62 6.86 19.63; C151 11.38 5.79 18.57; C152 12.13 6.11 17.28; C153 11.84 4.44 19.11; O154 9.98 5.73 18.29; H155 12.68 6.91 19.89; H156 11.31 7.85 19.27; H157 11.05 6.63 20.53; H158 11.82 7.07 16.87; H159 11.93 5.34 16.53; H160 13.21 6.15 17.44; H161 12.88 4.51 19.45; H162 11.22 4.13 19.95; H163 11.80 3.68 18.33; C164 9.94 9.51 17.29; C165 8.53 8.98 17.52; C166 7.52 10.08 17.23; C167 8.36 8.54 18.97; O168 8.32 7.86 16.62; H169 10.16 10.36 17.94; H170 10.68 8.73 17.48; H171 10.06 9.82 16.25; H172 7.73 10.94 17.87; H173 6.50 9.76 17.45; H174 7.60 10.44 16.20; H175 8.59 9.39 19.63; H176 9.03 7.72 19.23; H177 7.34 8.22 19.17"}, "reactions": [{"sort": "exchange of its OtBu with the face's O–H", "equation": "O–H* + Hf(OtBu)₄ → O–Hf(OtBu)₃* + tBuOH", "reacting_bonds": {"where_the_path's_search_began": "at an OH bonded to two Cu, with that group's own hydrogen, from a start that also touches an OH bonded to two Cu", "bonds_to_form": ["H119–O140", "Hf121–O103"], "bonds_to_break": ["O103–H119"], "pairs_that_the_search_drew_together": ["Hf121–O100"], "bonds_free_to_break_or_stay": ["Hf121–O140"]}, "outcome": "One saddle was found on the path. The product has a lower form, which a learned potential found and DFT relaxed, and the way to it wasn't calculated.", "doubts": ["Some of these results are doubtful; see the notes after them."], "values": [{"quantity": "barrier, from the bound molecule to the highest saddle", "eV": {"HSE06-D3(BJ)": 0.35, "rev-vdW-DF2": 0.29}}, {"quantity": "energy of the highest saddle, from the reactants apart", "eV": {"HSE06-D3(BJ)": -1.13, "optB88-vdW": -1.1, "rev-vdW-DF2": -0.57}}, {"quantity": "reaction energy with all the products on the surface, from the reactants apart", "eV": {"r²SCAN+rVV10": -1.89, "HSE06-D3(BJ)": -1.95, "optB88-vdW": -1.92, "rev-vdW-DF2": -1.34}, "agreement": "The slab's 4 methods with dispersion agree on the sign, and span 0.61 eV, or 32% of r²SCAN+rVV10's value."}, {"quantity": "reaction energy with the by-product in the gas, from the reactants apart", "eV": {"HSE06-D3(BJ)": -1.22, "optB88-vdW": -1.07, "rev-vdW-DF2": -0.72}}, {"quantity": "the same, with the product in its settled form", "eV": {"r²SCAN+rVV10": -1.23, "HSE06-D3(BJ)": -1.4, "optB88-vdW": -1.28, "rev-vdW-DF2": -0.94}, "agreement": "The slab's 4 methods with dispersion agree on the sign, and span 0.46 eV, or 37% of r²SCAN+rVV10's value."}, {"quantity": "desorption energy of the by-product, which includes the surface's relaxation afterwards, with no barrier searched for", "eV": {"r²SCAN+rVV10": 0.8, "HSE06-D3(BJ)": 0.73, "optB88-vdW": 0.85, "rev-vdW-DF2": 0.63}, "agreement": "The slab's 4 methods with dispersion agree on the sign, and span 0.22 eV, or 27% of r²SCAN+rVV10's value."}], "states": [{"state": "the path's start", "is": "a minimum", "energy_eV": -1.23, "lengths_Å": {"H119–O140": 1.74, "Hf121–O103": 2.25, "O103–H119": 1.0, "Hf121–O100": 4.82, "Hf121–O140": 2.06}, "bonded_neighbours_Å": {"O100": "H116 0.97, Cu84 1.85, Cu92 1.85", "O103": "H119 1.00, Cu95 1.91, Cu87 1.92, Hf121 2.25", "H119": "O103 1.00", "Hf121": "O126 1.92, O154 1.93, O168 2.04, O140 2.06, O103 2.25", "O140": "C137 1.42, Hf121 2.06"}, "bader_charges_e": {"O100": -1.15, "O103": -1.26, "H119": 0.62, "Hf121": 2.68, "O140": -1.26, "sum over the atoms from the gas": -0.04}, "gap_eV": {"r²SCAN+rVV10": 1.13, "HSE06-D3(BJ)": 2.37}, "dipole_e_Å": 0.15}, {"state": "the saddle", "is": "a saddle", "lengths_Å": {"H119–O140": 1.28, "Hf121–O103": 2.15, "O103–H119": 1.17, "Hf121–O100": 4.56, "Hf121–O140": 2.18}, "angles_deg": {"O103–H119–O140": 139, "Hf121–O140–H119": 76, "H119–O103–Hf121": 79, "O140–Hf121–O103": 64}, "imaginary_wavenumber_per_cm": 881, "bonded_neighbours_Å": {"O100": "H116 0.97, Cu84 1.85, Cu92 1.85", "O103": "H119 1.17, Cu95 1.88, Cu87 1.89, Hf121 2.15", "H119": "O103 1.17, Hf121 2.25", "Hf121": "O126 1.93, O154 1.93, O168 1.99, O103 2.15, O140 2.18, H119 2.25", "O140": "C137 1.43, Hf121 2.18"}, "bader_charges_e": {"O100": -1.15, "O103": -1.27, "H119": 0.62, "Hf121": 2.68, "O140": -1.25}, "gap_eV": {"r²SCAN+rVV10": 1.14, "HSE06-D3(BJ)": 2.39}, "dipole_e_Å": 0.25}, {"state": "the path's end", "is": "a minimum", "energy_eV": -1.89, "lengths_Å": {"H119–O140": 0.97, "Hf121–O103": 1.98, "O103–H119": 2.51, "Hf121–O100": 4.49, "Hf121–O140": 2.4}, "bonded_neighbours_Å": {"O100": "H116 0.97, Cu84 1.84, Cu92 1.85", "O103": "Cu87 1.83, Cu95 1.84, Hf121 1.98", "H119": "O140 0.97", "Hf121": "O126 1.94, O154 1.95, O103 1.98, O168 1.98, O140 2.40", "O140": "H119 0.97, C137 1.46, Hf121 2.40"}, "bader_charges_e": {"O100": -1.15, "O103": -1.25, "H119": 0.58, "Hf121": 2.66, "O140": -1.17}, "gap_eV": {"r²SCAN+rVV10": 1.15, "HSE06-D3(BJ)": 2.39}, "dipole_e_Å": 0.31}, {"state": "the surface after the step", "is": "a minimum", "lengths_Å": {"Hf121–O103": 1.95, "Hf121–O100": 3.91}, "bonded_neighbours_Å": {"O100": "H116 0.97, Cu84 1.84, Cu92 1.84", "O103": "Cu87 1.83, Cu95 1.83, Hf121 1.95", "Hf121": "O154 1.91, O126 1.94, O103 1.95, O168 1.96"}, "bader_charges_e": {"O100": -1.19, "O103": -1.25, "Hf121": 2.6}, "gap_eV": {"r²SCAN+rVV10": 1.15, "HSE06-D3(BJ)": 2.39}, "band_edges_from_the_vacuum_eV": {"r²SCAN+rVV10": {"highest_filled": -3.64, "lowest_empty": -2.49}, "HSE06-D3(BJ)": {"highest_filled": -4.4, "lowest_empty": -2.01}}, "dipole_e_Å": 0.42}, {"state": "the leaving gas", "is": "a molecule of C₄H₁₀O", "lengths_Å": {"H119–O140": 0.96}, "bonded_neighbours_Å": {"H119": "O140 0.96", "O140": "H119 0.96, C137 1.44"}, "bader_charges_e": {"H119": 0.55, "O140": -1.11}, "homo_lumo_gap_eV": {"r²SCAN+rVV10": 6.24, "HSE06-D3(BJ)": 6.83}}, {"state": "the settled product", "bonded_neighbours_Å": {"O100": "H116 0.97, Cu92 1.84, Cu84 1.84", "O103": "Cu95 1.83, Cu87 1.83, Hf121 1.94", "Hf121": "O154 1.91, O103 1.94, O126 1.96, O168 1.96"}, "bader_charges_e": {"O100": -1.19, "O103": -1.25, "Hf121": 2.6}, "gap_eV": {"r²SCAN+rVV10": 1.16, "HSE06-D3(BJ)": 2.4}, "dipole_e_Å": 0.38}], "vibrations_at_its_top": {"method": "r²SCAN+rVV10, harmonic, with imaginary wavenumbers written as negative", "moving_atoms": "C16H38HfO5", "zero_point_energy_less_the_reactants_eV": -0.04, "wavenumbers_per_cm": [3540, 3144, 3133, 3125, 3118, 3113, 3107, 3105, 3101, 3100, 3099, 3099, 3098, 3093, 3093, 3092, 3092, 3091, 3087, 3084, 3083, 3078, 3078, 3058, 3052, 3026, 3023, 3020, 3015, 3014, 3014, 3009, 3007, 3006, 3002, 2979, 2974, 1735, 1517, 1511, 1509, 1505, 1493, 1493, 1491, 1490, 1489, 1487, 1485, 1483, 1480, 1479, 1476, 1474, 1472, 1472, 1469, 1464, 1460, 1457, 1456, 1455, 1406, 1402, 1399, 1394, 1379, 1378, 1376, 1375, 1372, 1367, 1367, 1360, 1268, 1254, 1252, 1249, 1248, 1247, 1244, 1239, 1225, 1204, 1193, 1190, 1157, 1054, 1047, 1045, 1042, 1041, 1039, 1037, 1036, 1033, 1001, 984, 966, 958, 953, 947, 935, 919, 913, 911, 910, 907, 906, 903, 897, 810, 793, 790, 789, 775, 648, 643, 537, 531, 524, 517, 489, 480, 474, 471, 470, 465, 459, 450, 437, 402, 387, 369, 367, 366, 361, 355, 351, 347, 344, 330, 325, 319, 314, 296, 287, 283, 275, 265, 254, 252, 240, 236, 231, 197, 186, 180, 159, 148, 143, 127, 121, 115, 112, 97, 94, 87, 85, 80, 73, 69, 61, 56, 43, 38, 35, 28, 17, -892]}, "notes_on_the_results": {"doubts": ["In the saddle the molecule comes within 2.3 Å of its periodic image, so the values are those of a crowded layer."]}}, {"sort": "scission of its Hf–OtBu bond", "equation": "Hf(OtBu)₄ → Hf(OtBu)₃* + OtBu*, with further changes of bonds", "reacting_bonds": {"where_the_path's_search_began": "with the molecule's Hf brought to an OH bonded to two Cu, and its O to a Cu atom bonded to two O, across the bond between those", "bonds_to_form": ["Hf121–O97", "O140–Cu81"], "bonds_to_break": ["Hf121–O140"], "bonds_free_to_break_or_stay": ["O97–Cu81"]}, "outcome": "Two saddles were found on the path. The product has a lower form, which a learned potential found and DFT relaxed, and the way to it wasn't calculated. The reaction energy is that form's.", "doubts": ["Some of these results are doubtful; see the notes after them."], "values": [{"quantity": "barrier, from the bound molecule to the highest saddle", "eV": {"r²SCAN+rVV10": 0.67, "HSE06-D3(BJ)": 0.66, "optB88-vdW": 0.73, "rev-vdW-DF2": 0.68}, "agreement": "The slab's 4 methods with dispersion span 0.07 eV, or 10% of r²SCAN+rVV10's value."}, {"quantity": "energy of the highest saddle, from the reactants apart", "eV": {"r²SCAN+rVV10": -0.79, "HSE06-D3(BJ)": -0.82, "optB88-vdW": -0.73, "rev-vdW-DF2": -0.19}, "agreement": "The slab's 4 methods with dispersion agree on the sign, and span 0.63 eV, or 80% of r²SCAN+rVV10's value."}, {"quantity": "reaction energy with all the products on the surface, from the reactants apart", "eV": {"r²SCAN+rVV10": -1.49, "HSE06-D3(BJ)": -1.5, "optB88-vdW": -1.47, "rev-vdW-DF2": -0.95}, "agreement": "The slab's 4 methods with dispersion agree on the sign, and span 0.55 eV, or 37% of r²SCAN+rVV10's value."}], "notes": ["Where two minima follow each other on the path, the saddle between them wasn't located. They can differ in conformation or in bonding."], "states": [{"state": "saddle 1", "is": "a saddle", "energy_eV": -0.79, "lengths_Å": {"Hf121–O97": 2.25, "O140–Cu81": 2.14, "Hf121–O140": 2.13, "O97–Cu81": 2.12}, "angles_deg": {"O140–Hf121–O97": 69, "Cu81–O97–Hf121": 102, "Hf121–O140–Cu81": 105, "O97–Cu81–O140": 72}, "imaginary_wavenumber_per_cm": 76, "bonded_neighbours_Å": {"Cu81": "O74 1.89, O97 2.12, O140 2.14", "O97": "H113 0.97, Cu89 1.85, Cu81 2.12, Hf121 2.25", "Hf121": "O168 1.91, O126 1.92, O154 2.01, O140 2.13, O97 2.25", "O140": "C137 1.44, Hf121 2.13, Cu81 2.14"}, "bader_charges_e": {"Cu81": 0.66, "O97": -1.24, "Hf121": 2.67, "O140": -1.23, "sum over the atoms from the gas": -0.02}, "gap_eV": {"r²SCAN+rVV10": 1.14, "HSE06-D3(BJ)": 2.38}, "dipole_e_Å": 0.4}, {"state": "the settled product", "bonded_neighbours_Å": {"Cu81": "O74 1.84, O140 1.86, Cu94 2.76, Cu62 2.78", "O97": "Cu89 1.80, Hf121 1.97", "Hf121": "O168 1.94, O126 1.94, O97 1.97, O154 2.00, O104 2.40", "O140": "H113 1.07, C137 1.46, Cu81 1.86"}, "bader_charges_e": {"Cu81": 0.6, "O97": -1.26, "Hf121": 2.65, "O140": -1.18}, "gap_eV": {"r²SCAN+rVV10": 1.14, "HSE06-D3(BJ)": 2.38}, "dipole_e_Å": 0.15}], "notes_on_the_results": {"doubts": ["By the path's end, H113–O140 formed, and O97–H113 parted too. The energies include that.", "In saddle 1 the molecule comes within 2.4 Å of its periodic image, so the values are those of a crowded layer."]}}], "rates": {"about": "Rates are by transition-state theory, from each named method's energies on r²SCAN+rVV10's structures, with a value for each temperature. The spread is the range of the methods' logarithms. rev-vdW-DF2 and optB88-vdW are close kin, so their agreement shows little. Gases are ideal, with their translation, rigid rotation, symmetry number and spin. Calculated vibrations are r²SCAN+rVV10's harmonic ones, of the whole molecule and of the surface's light atoms that it engages. A small imaginary one counts as real, and any under 50 cm⁻¹ is raised to that. Estimated vibrations come from a rule of ours, which turns a gas's rigid motions into soft vibrations and is fitted to calculated ones, so their prefactors are only typical ones. On 919 calculated states, most of them outside that fit, it misses the free energy's thermal part by 12% on average (about 13-fold in a rate at 280 °C), and by far more with bulky ligands, so it's shifted to match a like calculated state where there is one. Every site is taken to cover 0.2 nm², to match the calculated one, to ignore its neighbours and to trap each molecule that strikes it while it's empty. Desorption follows from that by detailed balance. “At once” marks a constant over kT/h, about 10¹³ s⁻¹, where this theory fails and no spread is given. A reaction's rate is how fast an unreacted site is converted for good, if that were its only reaction. A product can fall back until its by-product leaves, or until a further step uses it up, which is assumed to take a second. Only the time that a site spends unreacted is counted, so a rate can exceed that step's. The rate includes the wait for a molecule, so it can't exceed the collisions, and methods that all reach that limit may still differ on the barrier. Tunnelling, other conformers and a weakly bound molecule's free gliding are left out, so the spread isn't the whole error. These are single steps on an ideal face, and not rates of growth.", "celsius": [150, 250, 350, 450], "gas_pressure_Pa": 10, "log10_collisions_with_a_site_per_second": [4.1, 4.0, 4.0, 4.0], "the_whole_molecule": {"vibrations": "calculated", "entropy_of_adsorption_J_per_mol_K_at_250_C_and_1_bar": -293, "desorption": {"log10_prefactor_per_second_at_250_C": 23.1, "arrhenius_activation_energy_eV_at_250_C": {"r²SCAN+rVV10": 1.38, "optB88-vdW": 1.39, "HSE06-D3(BJ)": 1.4}, "log10_rate_constant_per_second": {"r²SCAN+rVV10": [6.6, 9.8, 11.9, "at once"], "rev-vdW-DF2": ["at once", "at once", "at once", "at once"], "optB88-vdW": [6.6, 9.8, 11.9, "at once"], "HSE06-D3(BJ)": [6.4, 9.7, 11.8, "at once"]}}, "log10_share_of_sites_taken_if_it_did_not_react": {"r²SCAN+rVV10": [-2.6, -5.8, -7.9, -9.5], "rev-vdW-DF2": [-9.7, -11.5, -12.8, -13.6], "optB88-vdW": [-2.5, -5.7, -7.9, -9.5], "HSE06-D3(BJ)": [-2.4, -5.6, -7.8, -9.4], "spread": [7.3, 5.9, 5.0, 4.2]}}, "reactions": [{"equation": "O–H* + Hf(OtBu)₄ → O–Hf(OtBu)₃* + tBuOH", "vibrations": "calculated", "over_its_transition_state_from_the_bound_molecule": {"log10_prefactor_per_second_at_250_C": 13.2, "arrhenius_activation_energy_eV_at_250_C": {"r²SCAN+rVV10": 0.26, "rev-vdW-DF2": 0.19, "optB88-vdW": 0.27, "HSE06-D3(BJ)": 0.25}, "log10_rate_constant_per_second": {"rev-vdW-DF2": [11.0, 11.7, 11.9], "HSE06-D3(BJ)": [10.3, 10.9, 11.2, 11.5]}}, "log10_reverse_rate_constant_per_second": {"rev-vdW-DF2": [4.8, 6.3, 7.3, 8.0], "optB88-vdW": [4.2, 5.8, 6.9, 7.7], "HSE06-D3(BJ)": [4.3, 5.9, 6.9, 7.7]}, "desorption_of_its_by_product": {"log10_prefactor_per_second_at_250_C": 18.8, "arrhenius_activation_energy_eV_at_250_C": {"r²SCAN+rVV10": 0.69, "optB88-vdW": 0.74, "HSE06-D3(BJ)": 0.62}, "log10_rate_constant_per_second": {"r²SCAN+rVV10": [10.6, 12.2, "at once", "at once"], "rev-vdW-DF2": [12.7, "at once", "at once", "at once"], "optB88-vdW": [10.0, 11.7, 12.8, "at once"], "HSE06-D3(BJ)": [12.9, "at once", "at once"]}}, "log10_chance_that_a_colliding_molecule_reacts_before_it_leaves": {"r²SCAN+rVV10": [0.0, -0.1], "rev-vdW-DF2": [-2.8, -4.2, -5.1, -5.7], "optB88-vdW": [0.0, -0.1, -2.0], "HSE06-D3(BJ)": [0.0, 0.0, -0.7, -1.8]}, "log10_rate_per_site_per_second_if_it_were_the_only_reaction": {"r²SCAN+rVV10": [4.1, 4.0], "rev-vdW-DF2": [1.3, -0.1, -1.1, -1.7], "optB88-vdW": [4.1, 4.0], "HSE06-D3(BJ)": [4.1, 4.0, 3.3]}}, {"equation": "Hf(OtBu)₄ → Hf(OtBu)₃* + OtBu*, with further changes of bonds", "note": "By r²SCAN+rVV10 at 150 °C its product mostly falls back, so its rate rests on the assumed further step, and would be higher if that is quicker.", "vibrations": "calculated and estimated", "over_its_transition_state_from_the_bound_molecule": {"log10_prefactor_per_second_at_250_C": 13.2, "log10_rate_constant_per_second": {"r²SCAN+rVV10": [5.8, 7.2, 8.2, 8.9], "rev-vdW-DF2": [5.7, 7.2, 8.1, 8.8], "optB88-vdW": [5.1, 6.6, 7.7, 8.5], "HSE06-D3(BJ)": [7.4, 8.3, 9.0]}}, "log10_rate_per_site_per_second_if_it_were_the_only_reaction": {"r²SCAN+rVV10": [-1.0, -6.9, -8.6], "rev-vdW-DF2": [-7.5, -9.7, -11.2, -12.3], "optB88-vdW": [-1.2, -4.6, -7.0, -8.6], "HSE06-D3(BJ)": [-4.4, -6.8, -8.5]}}]}, "notes_on_the_results": {"doubts": ["The bound molecule comes within 2.1 Å of its periodic image, so its energy includes that contact.", "The face has rearranged under the bound molecule, in that 1 of its Cu–O bonds parted. The binding includes that, and no barrier to it was searched for."]}, "run_times": ["placing of the adsorbate's starts, by geometry alone: 17 s on 4 vCPUs (Intel Xeon).", "relaxations with a learned potential, and not DFT, 2 runs (177 atoms): 2 to 75 s each on one shared H100.", "anneals by molecular dynamics, and relaxations with a learned potential, and not DFT, 3 runs (162 to 177 atoms): 25 to 55 s each on one shared H100.", "search for poses with the learned potential PET-MAD-S 1.6.0 and D3 (177 atoms): 1,726 s on 16 vCPUs (Intel Xeon).", "r²SCAN+rVV10 relaxation, with the learned potential PET-MAD choosing the steps, 13 runs (120 to 177 atoms): 53 to 247 s each on 16 vCPUs (AMD EPYC, Intel Xeon).", "r²SCAN+rVV10 single point, with a search for lower electronic states, 18 runs (120 to 177 atoms): 114 to 989 s each on 16 vCPUs (AMD EPYC, Intel Xeon).", "r²SCAN+rVV10 relaxation of a molecule in the DFT code, with the learned potential PET-MAD choosing the steps (57 atoms): 172 s on 16 vCPUs (AMD EPYC).", "r²SCAN+rVV10 single point of a molecule in the DFT code, with a search for lower electronic states (57 atoms): 72 s on 16 vCPUs (AMD EPYC).", "search for the step's paths with the learned potential PET-MAD and D3(BJ), 2 runs (177 atoms): 5,317 to 6,741 s each on 32 vCPUs (Intel Xeon).", "first guesses at the step's saddles with the learned potential PET-MAD and D3(BJ), 2 runs (177 atoms): 751 to 938 s each on 16 vCPUs (Intel Xeon).", "searches for saddles and their ends with a learned potential, and not DFT, 6 runs (177 atoms): 39 to 430 s each on one shared H100.", "turning groups about their bonds, with no energies, 2 runs: 4 to 5 s each on 4 vCPUs (Intel Xeon).", "checks of the proposed structures with the learned potential PET-MAD and D3(BJ), 2 runs (177 atoms): 438 to 669 s each on 8 vCPUs (Intel Xeon).", "r²SCAN+rVV10 search for saddles and their ends in the DFT code, with the learned potential PET-MAD choosing the steps, 2 runs (177 atoms): 1,243 to 9,780 s each on 32 vCPUs (AMD EPYC, Intel Xeon).", "r²SCAN+rVV10 relaxation of a molecule in the DFT code, with the learned potential PET-MAD choosing the steps (15 atoms): 28 s on 8 vCPUs (AMD EPYC).", "r²SCAN+rVV10 single point of a molecule in the DFT code, with a search for lower electronic states (15 atoms): 27 s on 8 vCPUs (AMD EPYC).", "rev-vdW-DF2 single point, with a search for lower electronic states, 4 runs (120 to 177 atoms): 57 to 118 s each on 16 vCPUs (AMD EPYC).", "optB88-vdW single point, with a search for lower electronic states, 4 runs (120 to 177 atoms): 74 to 493 s each on 16 vCPUs (AMD EPYC, Intel Xeon).", "HSE06-D3(BJ) single point, with a search for lower electronic states, 3 runs (162 to 177 atoms): 820 to 2,099 s each on 16 vCPUs (AMD EPYC, Intel Xeon).", "rev-vdW-DF2 single point of a molecule in the DFT code, with a search for lower electronic states (57 atoms): 38 s on 16 vCPUs (AMD EPYC).", "optB88-vdW single point of a molecule in the DFT code, with a search for lower electronic states (57 atoms): 37 s on 16 vCPUs (AMD EPYC).", "HSE06-D3(BJ) single point of a molecule in the DFT code, with a search for lower electronic states (57 atoms): 13 s on one H200.", "rev-vdW-DF2 single point of a molecule in the DFT code, with a search for lower electronic states (15 atoms): 35 s on 8 vCPUs (Intel Xeon).", "optB88-vdW single point of a molecule in the DFT code, with a search for lower electronic states (15 atoms): 35 s on 8 vCPUs (Intel Xeon).", "HSE06-D3(BJ) single point of a molecule in the DFT code, with a search for lower electronic states (15 atoms): 47 s on 8 vCPUs (Intel Xeon).", "HSE06-D3(BJ) single point, with a search for lower electronic states (120 atoms): 23 s on one H200.", "rev-vdW-DF2 single points on 4 structures in the DFT code, with a search for lower electronic states, 2 runs (177 atoms): 399 to 410 s each on 16 vCPUs (AMD EPYC).", "optB88-vdW single points on 4 structures in the DFT code, with a search for lower electronic states, 2 runs (177 atoms): 415 to 928 s each on 16 vCPUs (AMD EPYC, Intel Xeon).", "HSE06-D3(BJ) single points on 4 structures in the DFT code, with a search for lower electronic states, 2 runs (177 atoms): 3,198 to 4,586 s each on 16 vCPUs (AMD EPYC, Intel Xeon).", "r²SCAN+rVV10 force constants by finite differences in the DFT code, 35 runs (57 to 177 atoms): 269 to 3,658 s each on 16 vCPUs (AMD EPYC, Intel Xeon).", "r²SCAN+rVV10 force constants by finite differences in the DFT code (15 atoms): 1,152 s on 8 vCPUs (Intel Xeon)."]}